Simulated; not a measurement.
{"formula": "InGaAsP", "space_group": "R3m", "property": "Seebeck coefficient against doping and temperature", "of": {"carriers": "electrons"}, "method": {"name": "Boltzmann equation at a constant relaxation time, on HSE06's bands with spin–orbit coupling, as our own script fitted them to its levels and r²SCAN's", "program": "The DFT code and BoltzTraP2 26.3.1", "known_error": "In our tests on 16 doped crystals with gaps under 1 eV in r²SCAN, it missed 66 measured coefficients by 20 μV/K in the median, and nine in ten by under 70."}, "notes": ["BoltzTraP2 interpolated the bands from 175 k-points that symmetry leaves distinct, and misses further points near the edges by about 1 meV.", "The undoped values hang on the gap, and the coefficient above all on the assumption that electrons and holes have the same relaxation time. At 300 and 600 K they hold only for a perfect crystal, since a real one's defects can outnumber so few carriers. At 300 K the coefficient can be tens of μV/K off, since the sums count no state over 18 kT from the Fermi level.", "Each mass is that of one parabolic band with as many electrons and the same conductivity or Seebeck coefficient. Those are of the electrons alone, and count the undoped crystal's own among them.", "The values without an axis are for grains of all orientations side by side.", "While one sign of carrier conducts, the coefficient depends on how the relaxation time changes with energy, and not on its length. The second set of values has scattering in proportion to the density of states, which in doped crystals missed measurements by more, nearly always falling short, and sometimes had the wrong sign.", "Doping only moves the Fermi level in the static crystal's bands, which is crude at 10²¹ per cm³. Phonon drag and polarons are left out, and whether the crystal can be so doped or so heated isn't calculated."], "caution": "Some of these results are doubtful; see the notes after them.", "values": {"net_doping_per_cm3": [1e+18, 1e+19, 1e+20, 1e+21], "seebeck_coefficient_microvolt_per_K": {"300 K": [-189, -64, -30, null], "600 K": [-283, -123, -62, null], "900 K": [-324, -178, -97, null]}, "seebeck_coefficient_with_scattering_by_density_of_states_microvolt_per_K": {"300 K": [-135, -24, 8, null], "600 K": [-215, -59, 7, null], "900 K": [-262, -95, 2, null]}, "seebeck_coefficient_by_axis_microvolt_per_K": {"a": {"300 K": [-190, -66, -33, null], "600 K": [-286, -127, -67, null], "900 K": [-327, -184, -102, null]}, "c": {"300 K": [-185, -57, -9, null], "600 K": [-272, -107, -26, null], "900 K": [-314, -151, -63, null]}}, "conductivity_over_relaxation_time_1e18_per_ohm_m_s": {"300 K": [0.29, 2.3, 13, null], "600 K": [0.25, 2.2, 13, null], "900 K": [0.24, 2.0, 13, null]}, "conductivity_over_relaxation_time_by_axis_1e18_per_ohm_m_s": {"a": {"300 K": [0.33, 2.7, 18, null], "600 K": [0.29, 2.6, 18, null], "900 K": [0.28, 2.4, 17, null]}, "c": {"300 K": [0.21, 1.5, 5.0, null], "600 K": [0.17, 1.4, 4.9, null], "900 K": [0.15, 1.2, 4.8, null]}}, "undoped_seebeck_coefficient_microvolt_per_K": {"300 K": -527, "600 K": -310, "900 K": -215}, "undoped_seebeck_coefficient_with_scattering_by_density_of_states_microvolt_per_K": {"300 K": -962, "600 K": -518, "900 K": -352}, "undoped_seebeck_coefficient_by_axis_microvolt_per_K": {"a": {"300 K": -425, "600 K": -269, "900 K": -192}, "c": {"300 K": -937, "600 K": -478, "900 K": -315}}, "undoped_conductivity_over_relaxation_time_1e18_per_ohm_m_s": {"300 K": 5.2e-06, "600 K": 0.0058, "900 K": 0.081}, "undoped_conductivity_over_relaxation_time_by_axis_1e18_per_ohm_m_s": {"a": {"300 K": 6.2e-06, "600 K": 0.007, "900 K": 0.098}, "c": {"300 K": 3.1e-06, "600 K": 0.0035, "900 K": 0.046}}, "undoped_carriers_of_each_sign_per_cm3": {"300 K": 13000000000000.0, "600 K": 1.8e+16, "900 K": 2.9e+17}, "fermi_level_above_the_conduction_band_bottom_eV": {"300 K": [0.02, 0.16, 0.5, null], "600 K": [-0.03, 0.14, 0.48, null], "900 K": [-0.11, 0.1, 0.45, null]}, "conductivity_mass_in_electron_masses": {"300 K": [0.097, 0.12, 0.21, null], "600 K": [0.11, 0.13, 0.21, null], "900 K": [0.13, 0.14, 0.22, null]}, "seebeck_mass_in_electron_masses": {"300 K": [0.087, 0.1, 0.22, null], "600 K": [0.096, 0.11, 0.23, null], "900 K": [0.11, 0.12, 0.25, null]}, "highest_power_factor_over_relaxation_time_1e10_W_per_m_K2_s": {"300 K": 1.2, "600 K": 5.5, "900 K": 14}, "doping_at_that_power_factor_per_cm3": {"300 K": 1e+20, "600 K": 1e+20, "900 K": 1e+20}, "seebeck_coefficient_at_that_power_factor_microvolt_per_K": {"300 K": -30, "600 K": -62, "900 K": -95}, "with_a_coefficient_of_at_least_100_microvolt_per_K": {"highest_power_factor_over_relaxation_time_1e10_W_per_m_K2_s": {"300 K": 1.1, "600 K": 3.3, "900 K": 11}, "doping_at_that_power_factor_per_cm3": {"300 K": 2e+18, "600 K": 1e+19, "900 K": 8e+19}, "seebeck_coefficient_at_that_power_factor_microvolt_per_K": {"300 K": -134, "600 K": -115, "900 K": -100}}, "gap_of_these_bands_eV": 0.61}, "structure": {"cell": {"a": 4.065, "c": 20.116}, "sites": [["In", "3a", 0, 0, 0], ["Ga", "3a", 0, 0, 0.4948], ["As", "3a", 0, 0, 0.6158], ["P", "3a", 0, 0, 0.1266]], "relaxed_in": "r²SCAN+rVV10", "starting_structure": "a calculated one from the Alexandria database"}, "ground_state": {"method": "r²SCAN+rVV10", "program": "dft", "energy_above_hull_meV_per_atom": 88, "magnetic_order": "none"}, "notes_on_the_results": {"notes": ["The bands are r²SCAN's, corrected by a fit to HSE06's own levels at 60 k-points. Near the edges the fit misses a point that is left out of it by about 1 meV, on average.", "The bands have a gap of 0.61 eV, against a gap of 0.27 eV in r²SCAN with spin–orbit coupling.", "Within 0.3 eV of their bottom, the conduction bands have minima at Γ (one valley).", "The undoped crystal's own electrons and holes change the coefficient by 10 μV/K or more up to 10¹⁸ per cm³ at 900 K, and the second set's often at heavier doping and lower temperature too. Those values hang on the gap, and on giving electrons and holes the same relaxation time.", "A null Seebeck coefficient at one doping is where the Fermi level would lie over 0.5 eV beyond the gap, which wasn't calculated.", "The highest power factor is sought among the dopings of 10¹⁷ to 10²¹ per cm³ that give the coefficient the carriers' own sign, and leave the Fermi level within 0.5 eV of the gap. At 300, 600 and 900 K it is still rising at one of those limits. At 300, 600 and 900 K its coefficient is under 100 μV/K in size, so the carriers' own conduction of heat would leave a poor thermoelectric.", "The remaining notes are on the crystal's structure and ground state.", "In r²SCAN+rVV10, a gap as narrow as this crystal's is often half the real one, or less."]}, "run_times": {"this_property": ["r²SCAN single point, 2 runs (4 atoms): 4 s (108 k-points) and 9 s (500 k-points) on 4 vCPUs (AMD EPYC).", "r²SCAN single point with band energies, 4 runs (4 atoms, 256 k-points): from 7 s (bands at 19 k-points) to 12 s (bands at 150 k-points) on 4 vCPUs (AMD EPYC), summing to 36 s.", "r²SCAN+SOC single point with band energies, 4 runs (4 atoms, 196 k-points): from 16 s (bands at 12 k-points) to 25 s (bands at 58 k-points) on 4 vCPUs (AMD EPYC), summing to 81 s.", "r²SCAN+SOC single point with band energies (4 atoms, 196 k-points, bands at 85 k-points): 13 s on 16 vCPUs (AMD EPYC).", "Gaussian-process model of a hybrid's correction to the bands, 3 runs: 1 to 2 s each on 4 vCPUs (AMD EPYC), summing to 5 s.", "HSE06+SOC single point with band energies, 2 runs (4 atoms, 75 k-points, light settings): 55 s (bands at 20 k-points) and 80 s (bands at 28 k-points) on 16 vCPUs (AMD EPYC).", "BoltzTraP2, band interpolation and Boltzmann transport (4 atoms, 10 bands, 175 irreducible k-points): 23 s on 4 vCPUs (AMD EPYC).", "BoltzTraP2, band interpolation and search for valleys (4 atoms, 10 bands, 175 irreducible k-points): 21 s on 4 vCPUs (AMD EPYC).", "Together these used 51 vCPU-minutes."]}}